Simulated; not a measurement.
{"property": "capture of carriers at a defect's level", "host": "α-Al₂O₃", "formula": "Al2O3", "space_group": "R-3c", "defect": "Ca on a site of Al next to Zr on a site of Al", "symbol": "Ca_Al–Zr_Al", "level": "(0/-1)", "series": ["Capture at the levels of Ca_Al–Zr_Al in α-Al₂O₃", "Capture at the (0/-1) level of Ca_Al in α-Al₂O₃, alone and with a neighbouring defect", "Capture at the (0/-1) level of Zr_Al in α-Al₂O₃, alone and with a neighbouring defect"], "method": "Every value is calculated by DFT, and not measured, in our plane-wave PAW DFT code. Each is under its method's name: the screened hybrid HSE06; DD-r²SCAN, which is r²SCAN with a share of 1/ε∞ = 0.322 of unscreened exact exchange; the middle-range hybrid HISS; or plain r²SCAN, whose gap is too narrow. The cell has 190 sites, on r²SCAN's lattice, with one mean-value k-point and smooth cutoffs centred on 510 eV (HSE06 and HISS) and 540 eV (DD-r²SCAN and r²SCAN). Each charge's start came from a search of many sites, shapes and spins in r²SCAN and HSE06, on an earlier build. HSE06 relaxed those starts. To find two states that a downhill path joins, one charge's structure is then given the other charge and relaxed. Each method relaxed both states at those spins, and followed each along the line through the minima, with closed shells kept unpolarised. Lower electronic states were searched for at both minima's structures, and not at the other points. The points take a looser SCF tolerance than the default, which moved a test's energy by under 0.2 meV. Where the carrier leaves its orbital on the defect, the difference of the two curves is extended as a straight line. Levels have Kumagai and Oba's correction (Phys. Rev. B 89, 195205), and count from that method's own band edges. The ions beyond the cell are added, as a second vibration that a point charge displaces, to the relaxation energies, Huang–Rhys factors, light, barriers and cross-sections. Cross-sections follow Alkauskas, Yan and Van de Walle (Phys. Rev. B 90, 075202), on each method's anharmonic curves. All take HSE06's electron–phonon coupling with the bands within 26 meV of the edge, uncorrected for the cell's charge, and a point charge's Sommerfeld factor at HSE06's harmonic mean mass. That analysis is by our own code. There is no spin–orbit coupling, dispersion term, vibrational entropy or narrowing of the gap by vibrations.", "lab_check": {"result": "This kind missed most of the marks that were set before it was compared with measurements. Only its levels passed. The figures are HSE06's, mostly for Si, Ge and GaN, and no gate oxide or silicon nitride was checked.", "levels": "Passed in HSE06 and DD-r²SCAN, and missed in the other two. 55 of 57 were found, and missed by 0.13 eV on average (10% of the gap), and by up to 0.67. DD-r²SCAN's missed by 0.13, HISS's by 0.18 and r²SCAN's by 0.28. Differences within a host missed by 0.14 eV, which is 90% of their mean size, though those over 0.2 eV had the right sign in 93% of pairs. The only three in oxides (Ga₂O₃ and ZnO) were all about 0.4 eV too shallow (34 to 71% of their depth). HSE06's gaps of GaN and AlN are 8% too narrow, and the other hybrids' 5 to 16% too wide. Oxides' gaps may be further off.", "relaxation_energies": "Missed. 20 were too large by 0.17 eV on average (53% of the measured mean), as an offset and not a factor, and the other hybrids' were larger still. In GaN about 0.07 eV of that comes from how the measured ones are defined. Changes within a host were good to 28%, and those over 0.1 eV had the right sign in 96% of pairs. Ten phonon energies were 37% too low, largely as they leave out the ions beyond the cell.", "light": "Missed. All 16 energies were too low, by 0.45 eV on average (17%; DD-r²SCAN's missed by 12% and HISS's by 11%) and by up to 1.3 in ZnO, though changes over 0.2 eV within a host all had the right sign. Ten widths in GaN were within 11% on average, but their order was unreliable.", "cross_sections": "Missed badly. 30 of 44 got a value. The 16 that release under three times their relaxation energy were off by a median factor of 10, and by up to 10⁵. The other 14 were off by a median factor of about 6,000, and by up to 10¹⁰ or more, nearly all too low, as were all 7 at attractive centres.", "barriers": "Missed. The cross-sections' own had a value for only 11, which missed by 0.02 eV on average, or as much as their size. Of the 16 classical barriers on the curves, 8 were under 0.1 eV, and the rest were 0.12 to 2.3 eV. So a high barrier or a small cross-section here doesn't show that the real capture is slow."}, "known_error": "A random sample, of 69 levels of 25 defects, was repeated in HSE06 in a cell about twice as large, at one k-point. In gaps over 2 eV the levels moved by 0.3% of the gap on average, the relaxation energies by 1.5% of their mean and the barriers by 5% of theirs. In narrower gaps those were 1.3%, 7% and 27%, the last mostly in a few cases. Cross-sections typically moved under twofold, but at worst by over 10⁵ (in Ge). By the later, fuller set of those repeats, about one in nine distances between the minima, and one in seven Huang–Rhys factors, moved by 10% or more. Searching 26 crossings in all coordinates changed their barriers by about 20% of their mean, and lowered 5 by over 0.1 eV. In a small cell, VASP's HSE06 repeated 172 sums of the two relaxation energies to 0.3% of their mean in the wider gaps, and to 0.5% in the narrower. In one more it ended in another electronic state, and was 55% higher. A barrier that rests on an extended curve is rough. Searching 61 defects again, with three times the random moves, found a lower state at 7 of their 183 stable charges (4%).", "definitions": "Q is the mass-weighted distance along the straight line from the higher charge's minimum (x = 0) to the lower's (x = 1). A charge's relaxation energy is its energy at the other's structure above its own minimum. Its phonon energy is from the cell's curvature along Q about that minimum, and its Huang–Rhys factor counts the phonons in its relaxation. A barrier on the curves is the least classical energy at which the two states meet, with the carrier at its band's edge. Tunnelling or a crossing off the line can make a real activation energy far lower, and a repulsive centre's field adds to it. Marcus's is (released − λ)²/4λ, for the mean relaxation energy λ, where the two are within twofold. A capture is inverted if it releases more than the final charge's relaxation energy. Light's energies are vertical ones, between the level and that band's edge. They're given where they lie in the gap and both charges keep the carrier on the defect, and don't show that it glows. A width is at half height, for a Gaussian. It takes one vibration along the line for all those in the cell, and so is narrower than they would give wherever soft and stiff ones both take part. A cross-section is for direct capture by many phonons alone, into one final structure, and is the coefficient over √(3kT/m), with the density-of-states mass. It leaves out capture through excited or hydrogen-like states, other vibrations, Auger capture and light, so a real one can be far larger. The carrier is taken to be in its band, though many oxides trap holes by themselves. A host's atom between the sites, with an empty site beside it, has sometimes just swung aside by about 1 Å, with its bonds whole. A small v is a vacancy.", "band_gap_eV": {"HSE06": 8.11, "DD-r²SCAN": 10.15, "HISS": 9.45, "r²SCAN": 7.15}, "level_above_valence_band_eV": {"HSE06": 6.56, "DD-r²SCAN": 7.54, "HISS": 7.15, "r²SCAN": 5.79}, "distance_between_the_minima_u½Å": {"HSE06": 1.6, "DD-r²SCAN": 1.59, "HISS": 1.55, "r²SCAN": 1.68}, "longest_move_of_an_atom_Å": {"HSE06": 0.19, "DD-r²SCAN": 0.18, "HISS": 0.18, "r²SCAN": 0.2}, "part_of_each_relaxation_energy_from_ions_beyond_the_cell_eV": 0.39, "states": [{"charge": 0, "net_spin_μB": 0, "structure_in_HSE06": "One Ca lies 0.36 Å from a 6-fold site of Al, with 6 O at 2.06 to 2.35 Å. One Zr lies on a 6-fold site of Al, with 6 O at 2.01 to 2.08 Å. Those two atoms are 3.02 Å apart.", "relaxation_energy_eV": {"HSE06": 1.19, "DD-r²SCAN": 1.25, "HISS": 1.25, "r²SCAN": 1.18}, "phonon_energy_meV": {"HSE06": 51, "DD-r²SCAN": 53, "HISS": 55, "r²SCAN": 48}, "Huang_Rhys_factor": {"HSE06": 19.0, "DD-r²SCAN": 20.0, "HISS": 19.0, "r²SCAN": 20.0}}, {"charge": -1, "net_spin_μB": 1, "structure_in_HSE06": "One Ca lies on a 6-fold site of Al, with 6 O at 2.09 to 2.29 Å. One Zr lies on a 6-fold site of Al, with 6 O at 2.07 to 2.14 Å. Those two atoms are 2.84 Å apart.", "relaxation_energy_eV": {"HSE06": 1.2, "DD-r²SCAN": 1.26, "HISS": 1.25, "r²SCAN": 1.18}, "phonon_energy_meV": {"HSE06": 52, "DD-r²SCAN": 53, "HISS": 55, "r²SCAN": 49}, "Huang_Rhys_factor": {"HSE06": 19.0, "DD-r²SCAN": 20.0, "HISS": 19.0, "r²SCAN": 20.0}}], "electron_capture": {"reaction": "Ca_Al–Zr_Al(0) + e⁻ → Ca_Al–Zr_Al(-1)", "centre": "neutral", "energy_released_eV": {"HSE06": 1.55, "DD-r²SCAN": 2.61, "HISS": 2.3, "r²SCAN": 1.36}, "barrier_rests_on_an_extended_curve_in": "HSE06, DD-r²SCAN and r²SCAN", "barrier_on_the_curves_eV": {"HSE06": 0.03, "r²SCAN": 0.01}, "Marcus's_barrier_eV": {"HSE06": 0.03, "DD-r²SCAN": 0.37, "HISS": 0.22, "r²SCAN": 0.01}, "emitted_light_eV": {"HSE06": 0.35, "DD-r²SCAN": 1.35, "HISS": 1.04, "r²SCAN": 0.18}, "its_width_at_0_K_eV": {"DD-r²SCAN": 0.7, "HISS": 0.7}, "absorbed_light_that_frees_the_carrier_eV": {"HSE06": 2.74, "DD-r²SCAN": 3.87, "HISS": 3.55, "r²SCAN": 2.54}, "doubts_on_the_cross_section": "With the coupling at Ca_Al–Zr_Al(0) instead, HSE06 gives 6.9e-17 cm².", "direct_multiphonon_cross_section_at_300_K_cm²": {"HSE06": 1.7e-15, "DD-r²SCAN": 3.7e-18, "HISS": 4.7e-17, "r²SCAN": 2.9e-15}, "its_range_among_the_hybrids_in_decades": 2.7, "in_HSE06": {"coupling_eV_per_u½Å": 0.033, "coupling_taken_at": "Ca_Al–Zr_Al(-1)", "Sommerfeld_factor_at_300_K": 1.0, "coefficient_at_300_K_cm³_per_s": 3.3e-08, "cross_section_cm²": {"150 K": 2.3e-15, "450 K": 1.5e-15}, "its_activation_energy_near_300_K_eV": -0.01}}, "hole_capture": {"reaction": "Ca_Al–Zr_Al(-1) + h⁺ → Ca_Al–Zr_Al(0)", "centre": "attractive", "energy_released_eV": {"HSE06": 6.56, "DD-r²SCAN": 7.54, "HISS": 7.15, "r²SCAN": 5.79}, "barrier_on_the_curves_eV": {"HSE06": "over 2.5", "DD-r²SCAN": "over 2.5", "HISS": "over 2.5", "r²SCAN": "over 2.5"}, "Marcus's_barrier_eV": {"HSE06": "over 2.5", "DD-r²SCAN": "over 2.5", "HISS": "over 2.5", "r²SCAN": "over 2.5"}, "emitted_light_eV": {"HSE06": 5.37, "DD-r²SCAN": 6.28, "HISS": 5.9, "r²SCAN": 4.62}, "its_width_at_0_K_eV": {"HSE06": 0.68, "DD-r²SCAN": 0.7, "HISS": 0.7, "r²SCAN": 0.67}, "absorbed_light_that_frees_the_carrier_eV": {"HSE06": 7.76, "DD-r²SCAN": 8.8, "HISS": 8.4, "r²SCAN": 6.97}, "doubts_on_the_cross_section": "In HSE06 the capture releases over three times its relaxation energy, where one vibration gives far too little, and other routes usually take over. An attractive centre often captures much faster through its hydrogen-like states.", "direct_multiphonon_cross_section_at_300_K_cm²": {"HSE06": "under 1e-24", "DD-r²SCAN": "under 1e-24", "HISS": "under 1e-24", "r²SCAN": "under 1e-24"}, "in_HSE06": {"coupling_eV_per_u½Å": 0.027, "coupling_taken_at": "Ca_Al–Zr_Al(0)", "Sommerfeld_factor_at_300_K": 15.0}}, "agreement_between_methods": {"the_level_lies": {"in the gap's upper half": "HSE06, DD-r²SCAN, HISS and r²SCAN"}, "the_lower_barrier_on_the_curves_is": {"the electron's": "HSE06, DD-r²SCAN, HISS and r²SCAN"}, "the_electron's_capture_is": {"inverted": "HSE06, DD-r²SCAN, HISS and r²SCAN"}, "the_hole's_capture_is": {"inverted": "HSE06, DD-r²SCAN, HISS and r²SCAN"}, "range_of_λ_among_the_hybrids_as_percent_of_its_mean": 5}, "atoms_in_HSE06": {"orbital_that_takes_the_carrier": "By Löwdin's projections at x = 0.5 and one k-point, which can make like atoms differ, it has 79% on Zr1 (mostly d), and 1% on the half of the atoms that is furthest from the defect.", "bonds_and_near_distances_that_change_most_Å_from_0_to_-1": ["O8–Zr1 2.075 → 2.140", "O7–Zr1 2.075 → 2.140", "O9–Zr1 2.075 → 2.139", "O7–Ca1 2.352 → 2.290", "O8–Ca1 2.352 → 2.290", "O9–Ca1 2.352 → 2.290"], "columns": "atom | place at x = 0, in Å from the defect's middle | move to x = 1, in Å | moments at x = 0 and 1, in μB | Bader charges likewise", "nearest_atoms": ["Ca1 | 0.00 0.00 -1.51 | 0.00 0.00 0.19 | 0.00 0.05 | 1.53 1.50", "Zr1 | 0.00 0.00 1.51 | 0.00 0.00 0.01 | 0.00 0.67 | 2.71 2.19", "O1 | -1.00 -1.50 2.40 | -0.05 -0.05 -0.01 | 0.00 0.03 | -1.61 -1.65", "O2 | -0.80 1.62 2.40 | -0.02 0.07 -0.01 | 0.00 0.03 | -1.61 -1.65", "O3 | 1.80 -0.11 2.40 | 0.07 -0.02 -0.01 | 0.00 0.03 | -1.61 -1.65", "O4 | -1.11 1.66 -2.03 | 0.01 -0.03 -0.01 | 0.00 0.00 | -1.67 -1.68", "O5 | -0.88 -1.79 -2.03 | 0.03 0.03 -0.01 | 0.00 0.00 | -1.67 -1.68", "O6 | 1.99 0.13 -2.03 | -0.03 0.01 -0.01 | 0.00 0.00 | -1.67 -1.68", "O7 | 0.81 -1.39 0.20 | 0.04 -0.08 0.01 | 0.00 0.03 | -1.58 -1.62", "O8 | -1.61 -0.01 0.20 | -0.09 0.01 0.01 | 0.00 0.03 | -1.58 -1.62", "O9 | 0.80 1.40 0.20 | 0.05 0.07 0.01 | 0.00 0.03 | -1.58 -1.62"]}, "curves_in_HSE06": {"columns": "x | Q in u½Å | the cell's energy in eV above its own minimum, of Ca_Al–Zr_Al(0) | of Ca_Al–Zr_Al(-1). Brackets mark a point that the curve leaves out, as one charge's electrons are changing their state there or before it, and a dash one that wasn't obtained.", "points": ["-1.78 | -2.84 | 2.606 | –", "-1.31 | -2.09 | 1.404 | –", "-0.86 | -1.37 | 0.603 | –", "-0.42 | -0.67 | 0.141 | (1.577)", "0.00 | 0.00 | 0.000 | 0.801", "0.25 | 0.40 | 0.050 | 0.452", "0.50 | 0.80 | 0.200 | 0.202", "0.75 | 1.20 | 0.450 | 0.051", "1.00 | 1.60 | 0.799 | 0.000", "1.42 | 2.26 | 1.601 | 0.142", "1.86 | 2.96 | 2.740 | 0.603", "2.30 | 3.67 | 4.200 | 1.403", "2.77 | 4.42 | 6.043 | 2.604"]}, "host_crystal": {"primitive_cell_Å": ["-4.7596 0.0000 0.0000", "2.3798 -4.1219 0.0000", "-2.3798 1.3740 4.3321"], "supercell_matrix": [[-2, -3, -1], [0, 2, -1], [3, 0, -1]], "nearest_image_Å": 12.7, "means_over_directions_in_r²SCAN": {"optical_permittivity": 3.1, "static_permittivity": 10.1, "mean_longitudinal_optical_phonon_meV": 108}, "masses_of_one_band_and_valley_in_HSE06": {"electron": {"density_of_states": 0.38, "harmonic_mean": 0.38}, "hole": {"density_of_states": 2.1, "harmonic_mean": 0.9}}}, "run_times": ["HSE06 relaxation and search for lower electronic states in our DFT code, 3 runs (190 atoms): 18 to 37 s each on one H100.", "HSE06 in our DFT code: both charges' relaxations, the points of both curves, and the searches for lower electronic states (190 atoms): 194 s on one H100.", "HSE06 relaxation of the perfect supercell, and band edges in the primitive cell, in our DFT code (190 atoms): 22 s on one H200.", "HSE06 electron–phonon couplings with the band edges in our DFT code (190 atoms): 113 s on one H100.", "DD-r²SCAN in our DFT code: both charges' relaxations, the points of both curves, and the searches for lower electronic states (190 atoms): 245 s on one H100.", "DD-r²SCAN relaxation of the perfect supercell, and band edges in the primitive cell, in our DFT code (190 atoms): 14 s on one H200.", "HISS in our DFT code: both charges' relaxations, the points of both curves, and the searches for lower electronic states (190 atoms): 244 s on one H100.", "HISS relaxation of the perfect supercell, and band edges in the primitive cell, in our DFT code (190 atoms): 28 s on one H200.", "r²SCAN in our DFT code: both charges' relaxations, the points of both curves, and the searches for lower electronic states (190 atoms): 708 s on 32 vCPUs (Intel Xeon 6975P-C).", "r²SCAN relaxation of the perfect supercell, and band edges in the primitive cell, in our DFT code (190 atoms): 12 s on 32 vCPUs (AMD EPYC)."]}